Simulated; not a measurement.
{"formula": "BaCaGa2", "space_group": "Cmcm", "property": "orbital make-up of the electronic states", "method": {"name": "r²SCAN, with Löwdin's projections of the states", "program": "our DFT code", "known_error": "In our tests on 61 crystals, our DFT code and VASP agreed within 0.05 eV on a centre and 1 point on a share nine times in ten, but another choice of orbitals often changes a share by 10 to 60% of itself, and typically moves a centre by 0.1 eV, or by 0.3 for an early metal's d and 0.7 for a metal's p."}, "notes": ["Our DFT code projects the states on free atoms' orbitals, made orthogonal by Löwdin's method, and our own script averages over energy, so counts and shares are approximate.", "A shell's centre is the mean energy of the middle 80% of its filled states, over all its element's atoms, and its marks are the means around their 10% and 90% points. Its count includes its share of the bonds, so a formally empty shell has one too.", "Energies are from the Fermi level, and states are counted down to −17 eV. A shell may have gaps between its marks, so its centre is a mean and needn't be a level. Weight in a distant band can pull a mark far out, and the centre too.", "Densities of states are of both spins, and are converged to about 5%, except beside narrow peaks and in dips. Those at the Fermi level are averaged over about 0.1 eV, so beside a steep edge they take in its tail.", "The rest of the states lies in shells that aren't named, such as most elements' outer s, or in no orbital, as between the atoms. Most metals' empty p shells aren't projected on, so their neighbours' counts and shares take in part of that weight.", "The empty d shells of Ba and Ca are projected on for the shares, and not for the counts.", "The d shells of Ba and Ca are wide enough to take in part of the neighbours' states, so their weight at the Fermi level can be too high.", "These states are calculated without spin–orbit coupling, which would split Ba 5p."], "values": {"filled_shells": {"Ba 5p": {"electrons_per_atom": 6.0, "centre_eV": -14.23, "lower_mark_eV": -14.4, "upper_mark_eV": -14.1}, "Ga 4s": {"electrons_per_atom": 1.1, "centre_eV": -6.67, "lower_mark_eV": -8.8, "upper_mark_eV": -2.9}, "Ga 4p": {"electrons_per_atom": 2.8, "centre_eV": -2.34, "lower_mark_eV": -6.9, "upper_mark_eV": -0.4}}, "states_at_the_fermi_level_per_eV_per_atom": 0.28, "mean_states_per_eV_per_atom_in_ranges_from_the_fermi_level": {"−1.5 to 0 eV": 0.63, "−0.3 to 0 eV": 0.71, "0 to 0.3 eV": 0.37, "0 to 1.5 eV": 0.73}, "shares_at_the_fermi_level_percent": {"Ba 5d": 37, "Ga 4p": 29, "Ca 3d": 15, "the rest": 19}, "states_at_the_fermi_level_per_eV_per_atom_of_its_element": {"Ba 5d": 0.41, "Ca 3d": 0.16, "Ga 4s": 0.002, "Ga 4p": 0.16}}, "structure": {"cell": {"a": 4.35, "b": 17.031, "c": 7.489}, "sites": [["Ba", "4c", 0, 0.1018, 0.25], ["Ca", "4c", 0, 0.3636, 0.25], ["Ga", "8f", 0, 0.252, 0.5832]], "relaxed_in": "r²SCAN", "starting_structure": "a calculated one from the Alexandria database"}, "ground_state": {"method": "r²SCAN", "program": "our DFT code", "energy_above_hull_meV_per_atom": 31, "magnetic_order": "none"}, "notes_on_the_results": {"notes": ["Within 1.5 eV of the Fermi level the density of states, per eV and atom and averaged over about 0.1 eV, is highest (0.99) at −0.25 eV. It stays above half of that from −0.68 to −0.08 eV. Within 1.5 eV of the Fermi level it is lowest (0.21) at +0.05 eV."]}, "run_times": {"this_property": ["Our DFT code, r²SCAN single point with density of states, 2 runs (8 atoms, 405 k-points, 2,304-point k-mesh for the density of states): 21 to 62 s each on 16 vCPUs.", "Of these, the runs added for the analysis of the shells (methods run: r²SCAN) used 5.6 vCPU-minutes.", "Of these, the runs added for the analysis of the Fermi level (methods run: r²SCAN) used 17 vCPU-minutes.", "A calculation may also rest on runs that weren't added for it."]}}